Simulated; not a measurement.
{"formula": "HfTi2Pt4Sb4", "space_group": "I-42m", "property": "lattice thermal conductivity", "of": {"temperature_K": 600}, "method": {"name": "the phonons' Boltzmann equation with three-phonon, four-phonon and isotope scattering, and wave-like tunnelling between branches, on forces from r²SCAN", "program": "The DFT code, phono3py 4.13 and FourPhonon 1.3, with our own scripts for the force constants", "known_error": "In our test of r²SCAN near 300 K on 44 crystals that are bonded in three dimensions, it lay typically 13% above single crystals' measured values and 50% above polycrystals', and one in ten was off by a factor of 2."}, "notes": ["Hf and Ti are ordered here on sites with like surroundings, over which a real sample may mix them at random. The conductivity is the ordered model's. Scattering by disorder is left out, so the disordered alloy's may be several times lower, above all where it mixes unlike masses.", "The conductivity is a mean over directions, for the perfect lattice as it is at 0 K, whether or not that survives to this temperature.", "The force constants were fitted to the forces in 126 randomly displaced supercells, with Born charges found by perturbation theory with r²SCAN.", "The strongest bonds set the cubic forces' share, which says little of a loosely held atom.", "The carriers' medians are weighted by the heat that each mode carries, and that of the free path needn't be the product of the other two. These medians follow whichever modes still carry the heat, so more scattering can raise them.", "Branches are counted from the lowest at each wavevector.", "The phonons' mesh has 810 wavevectors, and a listed mode's share of the heat is that of all its equivalent wavevectors together. The modes nearest Γ also stand for the longer waves that the mesh misses, so their shares, and those of the lowest frequencies, depend on the mesh.", "Tunnelling between branches is in the conductivity, and is left out of the shares of the heat and of the medians.", "An element's sites are numbered in the order in which the structure lists them.", "Wavevectors q are in the reciprocal axes of the conventional cell.", "The values leave out spin–orbit coupling.", "The remaining notes are on the crystal's structure and ground state.", "With spin–orbit coupling a gap in r²SCAN is usually too narrow, so it needn't be nearer the real one than the gap without."], "caution": "The crystal's structure or ground state is in some doubt; see the notes after the results.", "values": {"conductivity_W_per_m_K": 4.7, "conductivity_by_axis_W_per_m_K": {"a": 4.7, "b": 4.7, "c": 4.7}, "isotopically_pure_conductivity_W_per_m_K": 4.7, "conductivity_in_100_nm_grains_W_per_m_K": 2.8, "conductivity_by_axis_within_one_100_nm_grain_W_per_m_K": {"a": 2.9, "b": 2.9, "c": 2.6}, "frequency_below_which_heat_is_carried_in_100_nm_grains_cm-1": {"50%": 51, "90%": 105}, "percent_of_heat_by_the_lowest_three_branches_in_100_nm_grains": 75, "lattice_thermal_diffusivity_mm2_per_s": 2.5, "isochoric_heat_capacity_MJ_per_m3_K": 1.87, "heat_carriers": {"median_free_path_nm": 59, "median_speed_km_per_s": 2.1, "median_lifetime_ps": 23, "percent_of_heat_capacity_that_carries_half_the_heat": 0.95}, "frequency_below_which_heat_is_carried_cm-1": {"50%": 41, "90%": 82}, "percent_of_heat_by_frequency_cm-1": {"0 to 20": 14, "20 to 40": 35, "40 to 60": 28, "60 to 80": 11, "80 to 100": 5, "100 to 120": 2, "over 120": 5}, "percent_of_heat_by_branch": {"1": 32, "2": 24, "3": 29, "4": 3, "5": 2, "6": 1, "7 to 33": 9}, "modes_that_carry_the_most_heat": [{"branch": 3, "at": "q = (1/9, 0, 0)", "equivalent_wavevectors": 4, "frequency_cm-1": 24, "speed_km_per_s": 4.0, "lifetime_ps": 76, "percent_of_heat": 4.5}, {"branch": 3, "at": "q = (1/9, 0, 1/5)", "equivalent_wavevectors": 8, "frequency_cm-1": 34, "speed_km_per_s": 4.1, "lifetime_ps": 38, "percent_of_heat": 3.8}, {"branch": 3, "at": "q = (0, 0, 1/5)", "equivalent_wavevectors": 2, "frequency_cm-1": 22, "speed_km_per_s": 4.0, "lifetime_ps": 130, "percent_of_heat": 3.3}, {"branch": 1, "at": "q = (1/9, 0, 1/5)", "equivalent_wavevectors": 8, "frequency_cm-1": 15, "speed_km_per_s": 1.9, "lifetime_ps": 160, "percent_of_heat": 3.2}, {"branch": 2, "at": "q = (1/9, 0, 0)", "equivalent_wavevectors": 4, "frequency_cm-1": 15, "speed_km_per_s": 2.4, "lifetime_ps": 120, "percent_of_heat": 2.6}, {"branch": 3, "at": "q = (1/9, 1/9, 1/5)", "equivalent_wavevectors": 8, "frequency_cm-1": 43, "speed_km_per_s": 4.1, "lifetime_ps": 22, "percent_of_heat": 1.9}, {"branch": 1, "at": "q = (1/9, 0, 0)", "equivalent_wavevectors": 4, "frequency_cm-1": 14, "speed_km_per_s": 2.3, "lifetime_ps": 94, "percent_of_heat": 1.8}, {"branch": 2, "at": "q = (1/9, 0, 1/5)", "equivalent_wavevectors": 8, "frequency_cm-1": 19, "speed_km_per_s": 2.4, "lifetime_ps": 52, "percent_of_heat": 1.8}], "heat_capacity_weighted_anharmonic_linewidth_percent_of_frequency": 1.1, "cubic_forces_at_classical_thermal_displacements_percent_of_harmonic": 21, "four_phonon_percent_of_heat_carrying_phonons_scattering": 6, "tunnelling_percent_of_conductivity": 3}, "structure": {"cell": {"a": 6.268, "c": 12.271}, "sites": [["Hf", "2a", 0, 0, 0], ["Ti", "4d", 0, 0.5, 0.25], ["Pt", "8i", 0.2362, 0.2362, 0.1336], ["Sb", "4c", 0, 0.5, 0], ["Sb", "4e", 0, 0, 0.2663]], "relaxed_in": "r²SCAN", "starting_structure": "a calculated one from the Open Quantum Materials Database"}, "ground_state": {"method": "r²SCAN", "program": "dft", "energy_above_hull_meV_per_atom": 8, "magnetic_order": "none"}, "notes_on_the_results": {"notes": ["The conductivity would be 7% higher without four-phonon scattering, and unchanged in the relaxation-time approximation.", "Our own correction for the longest sound waves, which phono3py's mesh samples poorly, gives 12% of the conductivity.", "The grains' walls are taken to scatter every phonon. The conductivity in grains includes 0.14 W/(m K) of tunnelling, which was calculated again with the walls' scattering added to the modes' widths. The values by axis within one grain include tunnelling.", "Tunnelling isn't calculated again for the mean values without four-phonon scattering and with one isotope of each element, but is held at 0.14 W/(m K).", "By the fitted force constants, the lowest optical mode at Γ is 89 cm⁻¹, with 68% of its kinetic energy on Pt and 32% on Sb (20% on Sb2 and 12% on Sb1); and the lowest mode of the waves that double the cell, at q = (1/2, 0, 1/2), is 51 cm⁻¹, with 52% of its kinetic energy on Pt, 30% on Sb (15% on Sb1 and 14% on Sb2) and 15% on Hf. A mode can be low because its atoms are heavy, so these shares needn't show which atom is held most loosely.", "A separate calculation of its harmonic spectrum, by frozen waves, found no imaginary mode at its own wavevectors.", "The remaining notes are on the crystal's structure and ground state.", "Without spin–orbit coupling, a narrow gap in r²SCAN of a compound of Sb, Te, Hg or Tl can be too wide as well as too narrow."]}, "run_times": {"this_property": ["Drawing of randomly displaced supercells: 1 s on 4 vCPUs (AMD EPYC).", "r²SCAN single point, 118 runs: from 12 s (33 atoms, 12 k-points) to 43 s (55 atoms, 12 k-points) on 16 vCPUs (AMD EPYC), summing to 41 min.", "r²SCAN single point, 12 runs (33 atoms, 9 k-points): 30 to 41 s each on 4 vCPUs (AMD EPYC), summing to 7.2 min.", "r²SCAN DFPT permittivity and Born charges with their ground state (11 atoms, 5×5×5 k-mesh, further k-points of its own for the field's response): 44 s on 16 vCPUs (AMD EPYC).", "phono3py and FourPhonon, phonon Boltzmann transport with three-phonon scattering and randomly sampled four-phonon processes, after a fit of force constants to given forces (11 atoms, 810 three-phonon q-points): 4.0 min on 16 vCPUs (AMD EPYC).", "Together these used 13 vCPU-hours."]}}